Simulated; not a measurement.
{"material": "amorphous Al₂Sn₂O₇ on GaN", "family": "amorphous insulators on GaN and silicon carbide", "design": {"channel": "GaN", "host": "Al", "guest": "Sn", "share": 0.5, "nitrogen": 0}, "what": "one cell of amorphous Al₂Sn₂O₇", "formula": "Al22Sn22O77", "method": "Quenched from the melt with the learned potential PET-MAD, which also gave the vibrations, and relaxed with its cell in r²SCAN (our DFT code). The gap with vibrations is from one snapshot, so its difference from the gap at rest is noisy. A gap is at Γ. It passes over one filled level for every 20 anions, and up to as many empty ones that are spread over fewer than ten atoms. The optical permittivity is from r²SCAN in VASP.", "check_against_measurements": {"summary": "Barriers for holes were compared with 18 photoemission values from three groups, mostly of simple oxides on GaN. A change of insulator within one group's values was 0.63 eV off, against 1.03 eV for predicting no change, but among the metal oxides alone it was hardly better than predicting no change. Barriers for electrons failed the same check (1.6 eV off, no better than no change), and oxynitrides, the interface's own dipole and the other properties are unchecked.", "properties": {"barrier for holes": {"bar": "missed, with an error in a change of 0.63 eV, where 0.5 was allowed and predicting no change gives 1.03", "least_change_taken_as_resolved": "0.65 eV"}}, "failed": {"barrier for electrons": "an error in a change of 1.63 eV, against a bar of 0.50 and 1.60 for predicting no change"}}, "known_limit": "Against 12 measured cases on GaN and SiC, ten of this method's conduction edges were within about 0.8 eV, as often high as low. MgO's was about 3 eV too low, and that of an oxide of Al and Ti 1.5 eV too high. So a change in the barrier for electrons between insulators was no better than predicting none.", "caveats": ["By our own rule, a cell is partly crystallised if its cations' strongest Bragg peak is over half a perfect crystal's. Glassy ones have 0.15 to 0.4 of it, and some lie between.", "The hybrid's gaps of these glasses can miss those of real films by about 2 eV either way. Silica's is 9.9 eV against a measured 8.9 (Afanas'ev and Stesmans, 2000), and MgO's barriers on GaN are 2.3 eV for holes and 0.1 for electrons, against a measured 1.2 and 2.8 (Supardan and colleagues, 2019)."], "quench_ps": 14.4, "partly_crystallised": false, "density_g_cm3": 5.011, "optical_permittivity_zz": 3.473, "gap_ev": {"r2scan": 2.261, "hse06": 3.337, "dielectric_dependent_pbe0": 4.447, "dielectric_dependent_pbe0_with_vibrations": 4.278}, "cations": {"Al": {"anions_around": 4.727, "median_bond_angstrom": 1.83}, "Sn": {"anions_around": 5.545, "median_bond_angstrom": 2.065}}, "largest_force_left_ev_angstrom": 0.043, "structure_from_learned_potential": {"lattice_angstrom": [[11.396, 0.0, 0.0], [0.0, 11.396, 0.0], [0.0, 0.0, 11.396]], "sites_fractional": [["Al", 0.3189, 0.2413, 0.8254], ["Sn", 0.8754, 0.7718, 0.7345], ["O", 0.5819, 0.9114, 0.0171], ["Al", 0.4067, 0.6531, 0.0628], ["O", 0.9562, 0.1652, 0.7687], ["O", 0.7625, 0.7862, 0.8751], ["O", 0.5104, 0.814, 0.4779], ["Sn", 0.6114, 0.3259, 0.7795], ["Sn", 0.2191, 0.5095, 0.4934], ["O", 0.1502, 0.3471, 0.4733], ["Sn", 0.4025, 0.9786, 0.0055], ["O", 0.8789, 0.2667, 0.0797], ["Al", 0.9738, 0.0168, 0.8055], ["O", 0.5806, 0.6109, 0.5578], ["O", 0.8205, 0.5959, 0.7029], ["O", 0.9852, 0.9357, 0.4434], ["Al", 0.4879, 0.4799, 0.5759], ["O", 0.5317, 0.4943, 0.369], ["O", 0.3466, 0.3825, 0.8827], ["Sn", 0.8973, 0.8178, 0.006], ["O", 0.3436, 0.1461, 0.9625], ["O", 0.232, 0.6478, 0.0815], ["O", 0.9356, 0.5902, 0.8881], ["O", 0.3459, 0.8472, 0.6882], ["O", 0.7818, 0.1226, 0.2145], ["Sn", 0.6141, 0.8825, 0.8467], ["O", 0.0564, 0.5926, 0.4575], ["O", 0.1952, 0.7339, 0.8612], ["Al", 0.6921, 0.4426, 0.3389], ["O", 0.771, 0.7807, 0.5799], ["O", 0.5653, 0.3464, 0.9516], ["Al", 0.2469, 0.6466, 0.2366], ["Al", 0.1086, 0.1236, 0.2688], ["O", 0.5683, 0.6465, 0.0159], ["O", 0.3089, 0.0724, 0.5929], ["Al", 0.7925, 0.514, 0.8495], ["O", 0.3574, 0.6339, 0.4923], ["O", 0.0045, 0.3744, 0.7101], ["Sn", 0.6614, 0.018, 0.1358], ["Sn", 0.6829, 0.2226, 0.5252], ["O", 0.4112, 0.496, 0.1131], ["O", 0.8604, 0.951, 0.7006], ["O", 0.7473, 0.9109, 0.2793], ["Al", 0.2083, 0.7971, 0.0026], ["O", 0.7618, 0.0521, 0.4852], ["Al", 0.7801, 0.7634, 0.2693], ["O", 0.8163, 0.5029, 0.2453], ["Sn", 0.2915, 0.2361, 0.5117], ["O", 0.5509, 0.7383, 0.7739], ["O", 0.1636, 0.2209, 0.868], ["O", 0.9663, 0.3988, 0.3595], ["O", 0.8589, 0.2842, 0.5538], ["O", 0.596, 0.3748, 0.6098], ["Sn", 0.8698, 0.0371, 0.343], ["O", 0.818, 0.9672, 0.0478], ["Al", 0.3765, 0.1529, 0.217], ["O", 0.899, 0.709, 0.3512], ["O", 0.0299, 0.7082, 0.6769], ["O", 0.9957, 0.0279, 0.2036], ["Al", 0.9117, 0.5467, 0.3757], ["Al", 0.734, 0.6226, 0.574], ["Al", 0.9025, 0.0972, 0.0913], ["Sn", 0.0429, 0.539, 0.7535], ["O", 0.4087, 0.2833, 0.1389], ["Sn", 0.9759, 0.3697, 0.1862], ["Al", 0.0949, 0.2425, 0.727], ["O", 0.3672, 0.4027, 0.5155], ["O", 0.6822, 0.296, 0.3728], ["O", 0.1647, 0.7583, 0.2929], ["O", 0.9767, 0.8644, 0.8577], ["O", 0.262, 0.5076, 0.3123], ["O", 0.3724, 0.2458, 0.3463], ["O", 0.1677, 0.8415, 0.5364], ["O", 0.6508, 0.6768, 0.2757], ["O", 0.1062, 0.9806, 0.7165], ["O", 0.0415, 0.5136, 0.1312], ["O", 0.3865, 0.6015, 0.9133], ["O", 0.8056, 0.7224, 0.1204], ["O", 0.1522, 0.5131, 0.8911], ["O", 0.7115, 0.1943, 0.7018], ["Sn", 0.4082, 0.4081, 0.2704], ["O", 0.777, 0.5306, 0.4584], ["Sn", 0.4698, 0.0589, 0.6697], ["Sn", 0.7072, 0.3123, 0.0564], ["Sn", 0.6932, 0.5799, 0.12], ["O", 0.2023, 0.5412, 0.6729], ["O", 0.0977, 0.2437, 0.1595], ["Sn", 0.4981, 0.6783, 0.3711], ["Sn", 0.4496, 0.7283, 0.6229], ["O", 0.0695, 0.1768, 0.5808], ["O", 0.5246, 0.1419, 0.5279], ["O", 0.3997, 0.6884, 0.2295], ["O", 0.2411, 0.0881, 0.177], ["O", 0.3679, 0.8083, 0.0305], ["O", 0.6368, 0.5126, 0.812], ["O", 0.479, 0.0437, 0.1686], ["O", 0.6202, 0.9523, 0.6793], ["O", 0.1991, 0.1003, 0.3983], ["Al", 0.7495, 0.9411, 0.5923], ["Al", 0.0892, 0.5941, 0.0122], ["O", 0.0524, 0.7504, 0.0466], ["O", 0.9828, 0.1744, 0.3626], ["Sn", 0.0544, 0.7697, 0.4188], ["O", 0.2186, 0.9546, 0.9818], ["Al", 0.998, 0.2828, 0.4739], ["O", 0.4678, 0.9831, 0.8364], ["Al", 0.4263, 0.3757, 0.0146], ["Al", 0.2968, 0.5204, 0.8148], ["Sn", 0.1314, 0.0188, 0.539], ["Al", 0.5282, 0.6079, 0.8565], ["O", 0.6671, 0.1497, 0.0173], ["O", 0.7919, 0.3607, 0.8159], ["O", 0.7719, 0.477, 0.0049], ["O", 0.4268, 0.5515, 0.7086], ["O", 0.465, 0.2138, 0.7625], ["Al", 0.861, 0.2701, 0.7108], ["O", 0.0009, 0.0706, 0.9693], ["O", 0.2483, 0.2756, 0.6854], ["Sn", 0.1655, 0.1236, 0.0135], ["Sn", 0.176, 0.8176, 0.7173], ["O", 0.6284, 0.4159, 0.1812]]}, "structure_after_r2scan": {"lattice_angstrom": [[11.323, -0.058, -0.069], [-0.058, 11.376, -0.082], [-0.069, -0.082, 11.417]], "sites_fractional": [["Al", 0.3203, 0.2408, 0.8238], ["Sn", 0.8755, 0.7742, 0.7349], ["O", 0.5826, 0.9107, 0.0167], ["Al", 0.4065, 0.6534, 0.0639], ["O", 0.9571, 0.167, 0.7671], ["O", 0.7631, 0.7849, 0.8752], ["O", 0.5175, 0.8125, 0.4806], ["Sn", 0.6121, 0.3208, 0.7818], ["Sn", 0.2191, 0.5118, 0.4925], ["O", 0.1504, 0.3481, 0.4713], ["Sn", 0.403, 0.979, 0.0042], ["O", 0.8829, 0.2671, 0.0824], ["Al", 0.9738, 0.0197, 0.8065], ["O", 0.5793, 0.6068, 0.562], ["O", 0.8209, 0.5951, 0.7059], ["O", 0.9853, 0.9368, 0.442], ["Al", 0.4892, 0.4767, 0.5858], ["O", 0.532, 0.4974, 0.3641], ["O", 0.3489, 0.3827, 0.8826], ["Sn", 0.8984, 0.8185, 0.0065], ["O", 0.3455, 0.1462, 0.9611], ["O", 0.2312, 0.6469, 0.0785], ["O", 0.9384, 0.5884, 0.8914], ["O", 0.3509, 0.8552, 0.6814], ["O", 0.7824, 0.125, 0.2158], ["Sn", 0.6161, 0.8839, 0.8471], ["O", 0.0551, 0.5939, 0.4579], ["O", 0.2014, 0.7356, 0.8554], ["Al", 0.6896, 0.4407, 0.3394], ["O", 0.7701, 0.7783, 0.5813], ["O", 0.5661, 0.34, 0.953], ["Al", 0.2428, 0.6452, 0.2334], ["Al", 0.1107, 0.1222, 0.2677], ["O", 0.5694, 0.6468, 0.0184], ["O", 0.3039, 0.0755, 0.5946], ["Al", 0.7928, 0.5131, 0.8518], ["O", 0.3532, 0.6408, 0.4908], ["O", 0.004, 0.3761, 0.7062], ["Sn", 0.6629, 0.0184, 0.1352], ["Sn", 0.6794, 0.2185, 0.5253], ["O", 0.4123, 0.4961, 0.1129], ["O", 0.8585, 0.9523, 0.7017], ["O", 0.7467, 0.9125, 0.2768], ["Al", 0.209, 0.7958, 0.9999], ["O", 0.7606, 0.0493, 0.485], ["Al", 0.7793, 0.7651, 0.2688], ["O", 0.813, 0.5049, 0.2479], ["Sn", 0.2909, 0.2382, 0.5116], ["O", 0.549, 0.7382, 0.7767], ["O", 0.1653, 0.2198, 0.8661], ["O", 0.9642, 0.4001, 0.361], ["O", 0.8569, 0.282, 0.5524], ["O", 0.5948, 0.3701, 0.6138], ["Sn", 0.8696, 0.0381, 0.3429], ["O", 0.8186, 0.9669, 0.0475], ["Al", 0.3777, 0.1529, 0.2176], ["O", 0.8958, 0.7102, 0.3548], ["O", 0.0296, 0.7109, 0.6777], ["O", 0.9952, 0.0273, 0.2027], ["Al", 0.9087, 0.5479, 0.377], ["Al", 0.7336, 0.6203, 0.5764], ["Al", 0.9029, 0.0986, 0.0907], ["Sn", 0.0421, 0.542, 0.751], ["O", 0.405, 0.2828, 0.1384], ["Sn", 0.9829, 0.368, 0.1902], ["Al", 0.0955, 0.2451, 0.7262], ["O", 0.3687, 0.4058, 0.5146], ["O", 0.6736, 0.2952, 0.3758], ["O", 0.159, 0.7554, 0.2901], ["O", 0.9772, 0.8673, 0.859], ["O", 0.2597, 0.5074, 0.3105], ["O", 0.372, 0.2475, 0.3465], ["O", 0.1679, 0.8432, 0.5366], ["O", 0.6484, 0.6801, 0.2745], ["O", 0.1054, 0.9833, 0.716], ["O", 0.0434, 0.5127, 0.1321], ["O", 0.3862, 0.6032, 0.9143], ["O", 0.8083, 0.7223, 0.1213], ["O", 0.1518, 0.5133, 0.8883], ["O", 0.7118, 0.1915, 0.7013], ["Sn", 0.4061, 0.4091, 0.2693], ["O", 0.7757, 0.5286, 0.4607], ["Sn", 0.4648, 0.0509, 0.669], ["Sn", 0.7105, 0.3117, 0.0569], ["Sn", 0.6931, 0.5786, 0.1223], ["O", 0.2012, 0.543, 0.671], ["O", 0.1041, 0.2438, 0.1614], ["Sn", 0.4969, 0.6788, 0.3709], ["Sn", 0.4513, 0.7284, 0.6229], ["O", 0.0697, 0.179, 0.5792], ["O", 0.5219, 0.1338, 0.5286], ["O", 0.3965, 0.6898, 0.2302], ["O", 0.2424, 0.0845, 0.1756], ["O", 0.3678, 0.8099, 0.0349], ["O", 0.6358, 0.5106, 0.8157], ["O", 0.4822, 0.0468, 0.1673], ["O", 0.6186, 0.9489, 0.6793], ["O", 0.1992, 0.0993, 0.3976], ["Al", 0.7474, 0.9394, 0.5918], ["Al", 0.084, 0.5913, 0.0095], ["O", 0.0538, 0.7498, 0.0425], ["O", 0.9839, 0.1765, 0.3603], ["Sn", 0.054, 0.77, 0.4188], ["O", 0.2182, 0.9537, 0.9758], ["Al", 0.9969, 0.284, 0.4742], ["O", 0.4685, 0.9823, 0.8377], ["Al", 0.4276, 0.3742, 0.0154], ["Al", 0.2964, 0.5202, 0.815], ["Sn", 0.13, 0.0204, 0.538], ["Al", 0.528, 0.6078, 0.8584], ["O", 0.6764, 0.1469, 0.0141], ["O", 0.7931, 0.3597, 0.8167], ["O", 0.7734, 0.4765, 0.0068], ["O", 0.4251, 0.5515, 0.711], ["O", 0.4646, 0.2087, 0.7616], ["Al", 0.861, 0.2701, 0.7093], ["O", 0.001, 0.0738, 0.969], ["O", 0.2494, 0.2809, 0.6852], ["Sn", 0.1682, 0.1236, 0.0117], ["Sn", 0.1788, 0.8234, 0.7167], ["O", 0.6281, 0.4114, 0.1806]]}, "run_times": ["r²SCAN and HSE06 on the channel's crystal in our DFT code (4 atoms): 11 s on 16 vCPUs (Intel Xeon).", "melt, quench and vibrations of the glass with PET-MAD, 6 runs (121 atoms): 2,527 to 3,013 s each on 4 vCPUs (AMD EPYC).", "r²SCAN relaxation of the glass in our DFT code, 6 runs (121 atoms): 102 to 208 s each on 16 vCPUs (AMD EPYC, Intel Xeon).", "levels of the glass in our DFT code, once with HSE06 and twice with dielectric-dependent PBE0, 6 runs (121 atoms): 276 to 430 s each on 16 vCPUs (AMD EPYC, Intel Xeon).", "melt and quench of the insulator on the channel with PET-MAD, 10 runs (298 atoms): 1,050 to 1,545 s each on 16 vCPUs (AMD EPYC).", "r²SCAN relaxation of the stack in our DFT code, 10 runs (388 atoms): 325 to 689 s each on 16 vCPUs (AMD EPYC, Intel Xeon)."]}